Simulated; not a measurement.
{"formula": "Hf2RhAs", "space_group": "P2_1/m", "property": "Bader charges", "method": {"name": "r²SCAN, with Bader's analysis of the density", "program": "our DFT code", "known_error": "In our tests on over 100 crystals, our DFT code's and VASP's mean charges of an element differed by 0.01 e in the median, and by about 0.3 e at most, in perchlorates, where our DFT code's match a calculation with all the electrons."}, "notes": ["A Bader charge is not an oxidation state: in a salt it's usually smaller, and in an alloy it also counts how the atoms share the space.", "Our own script averages the atoms' charges, and gives any maximum of the density on a bond between two like atoms of a non-metal or metalloid to those atoms.", "Electrons between the atoms, as in an electride, count as an atom's unless the density has a maximum there.", "The values leave out spin–orbit coupling."], "values": {"mean_charges_e": {"Hf": 1.65, "Rh": -1.86, "As": -1.43}, "mean_basin_volumes_Å3": {"Hf": 14.3, "Rh": 22.9, "As": 22.2}}, "structure": {"cell": {"a": 5.378, "b": 3.804, "c": 7.645, "beta": 109.76}, "sites": [["Hf", "2e", 0.1952, 0.25, 0.4173], ["Hf", "2e", 0.7331, 0.25, 0.9363], ["Rh", "2e", 0.13, 0.25, 0.7961], ["As", "2e", 0.6152, 0.25, 0.2994]], "relaxed_in": "r²SCAN", "starting_structure": "a calculated one from the Alexandria database"}, "ground_state": {"method": "r²SCAN", "program": "our DFT code", "energy_above_hull_meV_per_atom": 93, "magnetic_order": "none"}, "run_times": {"this_property": ["Our DFT code, r²SCAN single point with Bader charges (8 atoms, 630 k-points): 33 s on 16 vCPUs (Intel Xeon)."]}}